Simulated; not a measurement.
{"formula": "La2PdCuZn4", "space_group": "Amm2", "property": "electric field gradients and quadrupole couplings", "method": {"name": "r²SCAN", "program": "our DFT code", "known_error": "In our tests on 74 crystals, 83 quadrupole couplings of various elements lay typically 10% from the measured ones, and within 25% four times in five, though small ones can be far off."}, "notes": ["The gradients are for atoms at rest. Vzz is the tensor's principal value of largest size. A coupling is the size of eQVzz/h, for the isotope's tabulated quadrupole moment Q (Stone, IAEA, INDC(NDS)-0833, 2021). A site's number counts its element's sites in the structure's order.", "The gradient at Pd is what is left of large parts that cancel. In our repeats of gradients over 0.3 × 10²¹ V/m² that passed our other checks, our DFT code's and VASP's sizes differed by over a quarter at 3 of 36 sites of Pd and 12 of 55 of Pt."], "structure": {"cell": {"a": 7.22, "b": 4.36, "c": 9.89}, "sites": [["La", "2a", 0, 0, 0], ["La", "2b", 0.5, 0, 0.1403], ["Pd", "2a", 0, 0, 0.2818], ["Cu", "2b", 0.5, 0, 0.8526], ["Zn", "4c", 0.1951, 0, 0.7159], ["Zn", "4c", 0.3153, 0, 0.4244]], "relaxed_in": "r²SCAN", "starting_structure": "a calculated one from the Open Quantum Materials Database"}, "values": {"sites": {"La1": {"Vzz_1e21_V_per_m2": 7.38, "asymmetry": 0.33, "isotope": "139La", "quadrupole_coupling_size_MHz": 36.8, "highest_NQR_line_MHz": 7.79}, "La2": {"Vzz_1e21_V_per_m2": -8.25, "asymmetry": 0.59, "isotope": "139La", "quadrupole_coupling_size_MHz": 41.1, "highest_NQR_line_MHz": 8.49}, "Pd": {"Vzz_1e21_V_per_m2": 19.1, "asymmetry": 0.06, "isotope": "105Pd", "quadrupole_coupling_size_MHz": 305, "highest_NQR_line_MHz": 91.4}, "Cu": {"Vzz_1e21_V_per_m2": 7.66, "asymmetry": 0.07, "Vzz_axis": "along c (towards a neighbouring La)", "isotope": "63Cu", "quadrupole_coupling_size_MHz": 40.7, "highest_NQR_line_MHz": 20.4}, "Zn1": {"Vzz_1e21_V_per_m2": 2.46, "asymmetry": 0.65, "isotope": "67Zn", "quadrupole_coupling_size_MHz": 7.25, "highest_NQR_line_MHz": 2.03}, "Zn2": {"Vzz_1e21_V_per_m2": -2.24, "asymmetry": 0.59, "isotope": "67Zn", "quadrupole_coupling_size_MHz": 6.6, "highest_NQR_line_MHz": 1.87}}}, "ground_state": {"method": "r²SCAN", "program": "our DFT code", "energy_above_hull_meV_per_atom": 16, "magnetic_order": "none"}, "notes_on_the_results": {"notes": ["By Löwdin's projections, Cu's d orbitals hold 9.75 electrons, and dxy + dx²−y² − (dxz + dyz)/2 − dz² is +0.03, with z along the axis of Vzz. These counts move charge from anions to cations, so they compare only between sites with like neighbours, and to about 0.03 electron. A positive imbalance makes Vzz more positive, but uneven p orbitals, which aren't counted, often outweigh it.", "At La1, La2, Pd, Zn1 and Zn2, a coarser mesh of k-points may change the gradient by up to a quarter, or by 0.04 × 10²¹ V/m² where it is small."]}, "run_times": {"this_property": ["Our DFT code, r²SCAN single point with electric field gradients, 2 runs (8 atoms): 39 s (2,700 k-points) and 53 s (1,344 k-points) on 16 vCPUs (AMD EPYC).", "Our DFT code, r²SCAN single point (8 atoms, 600 k-points): 71 s on 4 vCPUs (AMD EPYC).", "Together these used 29 vCPU-minutes."]}}